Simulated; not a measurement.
{"series": "Wet etching by H₃PO₄, with 1 further water molecule: Si–NHSiH₃, with NH₂ or OH on the centre", "what_changes": "the number of OH groups on the centre", "about": "These values are gathered from the members' own records, and the series may have further members that aren't given here. A pair of members is compared in the methods that have both. The methods disagree on it if two put it in opposite orders, each by more than any stated margin, and it's otherwise too close to tell if one is within that margin. Signs are counted likewise. A percentage is null where the mean size is within the margin. Agreement between methods doesn't show that they're right.", "quantities": [{"quantity": "the free-energy barrier at 25 °C, in kJ/mol, as the largest rise from the separate reactants, their complex or an intermediate", "methods_and_checks": ["Each cluster is a free molecule, whose name gives the bond that breaks after a dash, or as atoms 1 and 2 of its SMILES, and one step's rate isn't a film's etch rate. The functionals' values are def2-TZVPD single points by PySCF 2.15.1, in SMD water unless another continuum is named, on B3LYP-D4's structures, which a learned potential proposed, and with B3LYP-D4's vibrations. Any CCSD(T) is Psi4 1.11's DLPNO, with MP2's correction to the basis limit and ωB97M-V's solvation. The separate reactants are the cluster alone, and the etchant with its waters, each at 1 mol/L but for water, which is pure. Every method's barrier is along the path whose top is the lowest found by ωB97M-V, though it may start from a minimum beside that path, and every method's highest free energy is on that same path, which needn't be the lowest by the other methods. These calculations missed their check against measurements. ωB97M-V's barriers are 13 kJ/mol (17%) off on average for molecules in water, and order 49 of 53 clearly different pairs rightly, but its differences are about as far off as the measured ones are large. Against films' etch rates it's 27 kJ/mol (30%) off for Si, Ge and their compounds, and 44 (54%) too low for metals' oxides. It orders only 24 of 35 clear pairs of films rightly, and wrongly makes nitride faster than silica in dilute HF, and Ge slower than Si in H₂O₂."]}, {"quantity": "the path's highest free energy above the separate reactants at 25 °C, in kJ/mol", "methods_and_checks": ["Each cluster is a free molecule, whose name gives the bond that breaks after a dash, or as atoms 1 and 2 of its SMILES, and one step's rate isn't a film's etch rate. The functionals' values are def2-TZVPD single points by PySCF 2.15.1, in SMD water unless another continuum is named, on B3LYP-D4's structures, which a learned potential proposed, and with B3LYP-D4's vibrations. Any CCSD(T) is Psi4 1.11's DLPNO, with MP2's correction to the basis limit and ωB97M-V's solvation. The separate reactants are the cluster alone, and the etchant with its waters, each at 1 mol/L but for water, which is pure. Every method's barrier is along the path whose top is the lowest found by ωB97M-V, though it may start from a minimum beside that path, and every method's highest free energy is on that same path, which needn't be the lowest by the other methods. These calculations missed their check against measurements. ωB97M-V's barriers are 13 kJ/mol (17%) off on average for molecules in water, and order 49 of 53 clearly different pairs rightly, but its differences are about as far off as the measured ones are large. Against films' etch rates it's 27 kJ/mol (30%) off for Si, Ge and their compounds, and 44 (54%) too low for metals' oxides. It orders only 24 of 35 clear pairs of films rightly, and wrongly makes nitride faster than silica in dilute HF, and Ge slower than Si in H₂O₂."], "members": [{"member": "Si(NH₂)₂(OH)–NHSiH₃", "ωB97M-V": 4.6, "PBE0-D3(BJ)": -3.0, "r²SCAN-D4": -4.8, "LC-ωPBE-D3(BJ)": -0.6, "ωB97M-V in C-PCM": 16.4}, {"member": "Si(OH)₃–NHSiH₃", "ωB97M-V": 34.2, "PBE0-D3(BJ)": 32.2, "r²SCAN-D4": 28.8, "LC-ωPBE-D3(BJ)": 34.8, "ωB97M-V in C-PCM": 38.2}], "agreement": {"margin": 4.0, "all methods": {"on_each_member's_sign": {"agree": 1, "disagree": 1}, "on_each_pair's_order": {"agree": 1, "disagree": 0}}, "PBE0-D3(BJ) against ωB97M-V": {"on_each_member's_sign": {"agree": 1, "disagree": 0, "too_close_to_tell": 1}, "on_each_pair's_order": {"agree": 1, "disagree": 0}, "mean_difference": -4.8, "mean_absolute_difference_as_percent_of_the_mean_size": 24.7, "mean_absolute_difference_in_changes_between_members_as_percent_of_their_mean_size": 18.9}, "r²SCAN-D4 against ωB97M-V": {"on_each_member's_sign": {"agree": 1, "disagree": 1}, "on_each_pair's_order": {"agree": 1, "disagree": 0}, "mean_difference": -7.4, "mean_absolute_difference_as_percent_of_the_mean_size": 38.1, "mean_absolute_difference_in_changes_between_members_as_percent_of_their_mean_size": 13.5}, "LC-ωPBE-D3(BJ) against ωB97M-V": {"on_each_member's_sign": {"agree": 1, "disagree": 0, "too_close_to_tell": 1}, "on_each_pair's_order": {"agree": 1, "disagree": 0}, "mean_difference": -2.3, "mean_absolute_difference_as_percent_of_the_mean_size": 14.9, "mean_absolute_difference_in_changes_between_members_as_percent_of_their_mean_size": 19.6}, "ωB97M-V in C-PCM against ωB97M-V": {"on_each_member's_sign": {"agree": 2, "disagree": 0}, "on_each_pair's_order": {"agree": 1, "disagree": 0}, "mean_difference": 7.9, "mean_absolute_difference_as_percent_of_the_mean_size": 40.7, "mean_absolute_difference_in_changes_between_members_as_percent_of_their_mean_size": 26.4}}}, {"quantity": "the free energy of the whole reaction with the neutral reagent, between separate molecules with no explicit water at 25 °C, in kJ/mol", "methods_and_checks": ["Each cluster is a free molecule, whose name gives the bond that breaks after a dash, or as atoms 1 and 2 of its SMILES, and one step's rate isn't a film's etch rate. The functionals' values are def2-TZVPD single points by PySCF 2.15.1, in SMD water unless another continuum is named, on B3LYP-D4's structures, which a learned potential proposed, and with B3LYP-D4's vibrations. Any CCSD(T) is Psi4 1.11's DLPNO, with MP2's correction to the basis limit and ωB97M-V's solvation. The separate reactants are the cluster alone, and the etchant with its waters, each at 1 mol/L but for water, which is pure.", "Against eight measured equilibria, ωB97M-V's net reactions are 28 kJ/mol (109%) too favourable for the four in which HF replaces a borate's OH, and 6 (47%) off on average for the rest."], "members": [{"member": "Si(NH₂)₂(OH)–NHSiH₃", "note": "The form of N[Si](N)(O)OP(=O)(O)O that is used has NH₃(Si) and O(P) in place of the named form's NH₂(Si) and OH(P), since none was found that is clearly lower by ωB97M-V.", "ωB97M-V": -62.8, "PBE0-D3(BJ)": -65.2, "r²SCAN-D4": -69.1, "LC-ωPBE-D3(BJ)": -65.9, "CCSD(T)": -62.4, "ωB97M-V in C-PCM": -55.9}, {"member": "Si(OH)₃–NHSiH₃", "ωB97M-V": -30.0, "PBE0-D3(BJ)": -28.2, "r²SCAN-D4": -32.0, "LC-ωPBE-D3(BJ)": -28.0, "CCSD(T)": -30.6, "ωB97M-V in C-PCM": -35.9}], "agreement": {"margin": 4.0, "all methods": {"on_each_member's_sign": {"agree": 2, "disagree": 0}, "on_each_pair's_order": {"agree": 1, "disagree": 0}}, "PBE0-D3(BJ) against ωB97M-V": {"on_each_member's_sign": {"agree": 2, "disagree": 0}, "on_each_pair's_order": {"agree": 1, "disagree": 0}, "mean_difference": -0.3, "mean_absolute_difference_as_percent_of_the_mean_size": 4.5, "mean_absolute_difference_in_changes_between_members_as_percent_of_their_mean_size": 12.8}, "r²SCAN-D4 against ωB97M-V": {"on_each_member's_sign": {"agree": 2, "disagree": 0}, "on_each_pair's_order": {"agree": 1, "disagree": 0}, "mean_difference": -4.15, "mean_absolute_difference_as_percent_of_the_mean_size": 8.9, "mean_absolute_difference_in_changes_between_members_as_percent_of_their_mean_size": 13.1}, "LC-ωPBE-D3(BJ) against ωB97M-V": {"on_each_member's_sign": {"agree": 2, "disagree": 0}, "on_each_pair's_order": {"agree": 1, "disagree": 0}, "mean_difference": -0.55, "mean_absolute_difference_as_percent_of_the_mean_size": 5.5, "mean_absolute_difference_in_changes_between_members_as_percent_of_their_mean_size": 15.5}, "CCSD(T) against ωB97M-V": {"on_each_member's_sign": {"agree": 2, "disagree": 0}, "on_each_pair's_order": {"agree": 1, "disagree": 0}, "mean_difference": -0.1, "mean_absolute_difference_as_percent_of_the_mean_size": 1.1, "mean_absolute_difference_in_changes_between_members_as_percent_of_their_mean_size": 3.0}, "ωB97M-V in C-PCM against ωB97M-V": {"on_each_member's_sign": {"agree": 2, "disagree": 0}, "on_each_pair's_order": {"agree": 1, "disagree": 0}, "mean_difference": 0.5, "mean_absolute_difference_as_percent_of_the_mean_size": 13.8, "mean_absolute_difference_in_changes_between_members_as_percent_of_their_mean_size": 39.0}}}]}